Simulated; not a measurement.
{"formula": "Mg4Rh2PdAu", "space_group": "R-3m", "property": "plasma frequency and Fermi velocity", "method": {"name": "r²SCAN", "program": "The DFT code and BoltzTraP2 26.3.1", "known_error": "In our tests on 28 metals, its plasma frequencies missed the measured ones by 13% in the median and were mostly too high, most of all in the magnets Fe and FeSn, at 1.7 and 2.6 times the measured."}, "notes": ["BoltzTraP2 interpolated the bands from 512 irreducible k-points. The sums over the Fermi surface are at 300 K, without spin–orbit coupling. The plasma frequency is Drude's, unscreened. All electrons are taken to have one mean free path λ, which isn't calculated. Correlations that make electrons heavier are left out."], "values": {"plasma_frequency_eV": 5.26, "rms_fermi_velocity_1e5_m_per_s": 9.75, "resistivity_times_mean_free_path_1e-16_ohm_m2": 18.3, "lowest_plasma_frequency_eV": 5.23, "highest_plasma_frequency_eV": 5.28, "resistivity_times_mean_free_path_along_best_axis_1e-16_ohm_m2": 18.1, "resistivity_times_mean_free_path_along_worst_axis_1e-16_ohm_m2": 18.5}, "structure": {"cell": {"a": 4.431, "c": 21.706}, "sites": [["Mg", "6c", 0, 0, 0.123], ["Mg", "6c", 0, 0, 0.3731], ["Rh", "6c", 0, 0, 0.2489], ["Pd", "3a", 0, 0, 0], ["Au", "3b", 0, 0, 0.5]], "relaxed_in": "r²SCAN", "starting_structure": "a calculated one from the Alexandria database"}, "ground_state": {"method": "r²SCAN", "program": "dft", "energy_above_hull_meV_per_atom": 8, "magnetic_order": "none"}, "notes_on_the_results": {"notes": ["The plasma frequency is 5.28 eV in the ab plane and 5.23 along c, with a root mean square of 5.26. On their own k-mesh, these sums have 0.17 states per eV and atom at the Fermi level.", "The resistivity times λ is 18.1 × 10⁻¹⁶ Ω m² in the ab plane and 18.5 along c, with a harmonic mean of 18.3."]}, "run_times": {"this_property": ["r²SCAN single point with band energies, 2 runs (8 atoms, 392 k-points): 19 s (bands at 88 k-points) and 21 s (bands at 169 k-points) on 4 vCPUs (AMD EPYC).", "r²SCAN single point with band energies, 3 runs (8 atoms, 392 k-points): from 11 s (bands at 320 k-points) to 12 s (bands at 512 k-points) on 16 vCPUs (AMD EPYC), summing to 35 s.", "BoltzTraP2, band interpolation and Boltzmann transport, 3 runs (8 atoms, 4 bands): from 12 s (169 irreducible k-points) to 15 s (88 irreducible k-points) on 4 vCPUs (Intel Xeon), summing to 41 s.", "Together these used 15 vCPU-minutes."]}}